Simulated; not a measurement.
{"material": "Im-3m W(100) on Pmmn CuTe(001)", "family": "joints between two conductors", "design": {"substrate": "CuTe", "film": "W", "fit": 1}, "method": "One abrupt interface between two stoichiometric slabs in vacuum, at 0 K, with the film strained to the substrate. Indices are on the axes of each space group's standard setting. Each crystal was relaxed beforehand in r²SCAN+rVV10 in VASP. The learned potential PET-MAD ranked its faces and endings, and with D3 chose the arrangement, and but for magnetic metals and some other magnets set the film's thinning and inner displacements and each slab's far face, which DFT holds as they are. r²SCAN+rVV10 in our DFT code (PAW, 480 eV, dipole correction) relaxed up to 6 Å on each side of the interface, and the same atoms of each slab alone, for up to three pairs of endings. The values are those of the pair with the highest work of separation less the cost of its two cuts, which is the potential's less what the bare slabs gain in DFT.", "check_against_measurements": {"summary": "The works were compared with published values for 30 pairs. The 6 pairs of solid elements, whose values rest on estimated surface energies, were 0.27 J/m² off (root mean square), but the 24 of a metal on a carbide, nitride or boride, mostly measured as liquid drops and then raised by 28% (the median by which the solid metals' calculated surface energies exceed their liquids' measured surface tensions), were 1.3 J/m² too high on average, and their differences hardly beat predicting none (1.15 against 1.26 J/m²). The work functions of 41 faces, nearly all of elements, were 0.31 eV off, and 0.11 eV too low on average. Works between other compounds, and the distance, are unchecked. About a fifth of the library was added after this comparison: most of its magnets, ordered alloys and semimetals, every crystal of over 24 atoms, and those with Pr, Nd or a noble gas.", "properties": {"work of separation": {"bar": "missed, with an error in a change of 1.18 J/m², against a bar of 0.45 and 1.44 for predicting no change", "least_change_taken_as_resolved": "1.45 J/m²"}, "contact potential": {"bar": "missed, with an error in a change of 0.41 eV, against a bar of 0.30 and 0.82 for predicting no change", "least_change_taken_as_resolved": "0.45 eV"}}}, "warnings": ["Nothing tests how far the two crystals would react in time, or whether this interface could be grown. Other faces, endings or oxygen contents can give very different values."], "substrate": {"formula": "CuTe", "space_group": "Pmmn", "lattice_lengths_A": [3.195, 3.984, 7.101], "face": "(001)", "cells_in_the_ending": 1, "outer_planes_before_relaxing": "Te, Cu at 1.7 Å, Cu at 2.2 Å", "on_the_relaxed_bare_face": "each element's outermost atom lies at a depth of 0.0 Å for Te and 1.7 Å for Cu", "bare_work_function_eV": 4.69}, "film": {"formula": "W", "space_group": "Im-3m", "lattice_lengths_A": [3.159, 3.159, 3.159], "face": "(100)", "cells_in_the_ending": 1, "outer_planes_before_relaxing": "W, W at 1.6 Å", "note": "The lattice lengths are the unstrained crystal's, and the bare levels the strained film's.", "bare_work_function_eV": 4.21}, "fit": "5 cells of W(100) on 4 of CuTe(001), with [001] along [100], in 50.9 Å² and 72 atoms; the film is strained by +1.1% and +0.9% in the plane and −0.7% along its normal", "values": {"work_of_separation_J_per_m2": 2.34, "shortest_distance_across_A": 2.76, "contact_potential_eV": -0.47}, "standard_errors": {}, "definitions": {"work_of_separation_J_per_m2": "The energy to part the interface into two relaxed slabs, with the film still strained.", "shortest_distance_across_A": "The shortest distance between an atom of the substrate and one of the film.", "contact_potential_eV": "The film's work function less the substrate's, on the bare faces that join."}, "search": ["the learned potential PET-MAD, with D3's dispersion, relaxed 32 placings, and has a work of separation of 2.47 J/m² for this one", "CuTe ends, before relaxing and in one cell of its face, in Te, Cu at 1.7 Å, Cu at 2.2 Å"], "other_endings": [], "bonding": "shortest distance across 2.76 Å (W–Te, the film's atom first); contacts within 1.17 times their covalent radii and 0.7 Å of both atoms' shortest: W–Te 21.6 per nm² at 2.76–3.32 Å", "structure": {"cell_A": [[3.195, 0.0, 0.0], [0.0, 15.938, 0.0], [0.0, 0.0, 38.4]], "symbols": "Te Cu Cu Te Te Cu Cu Te Te Cu Cu Te Te Cu Cu Te Te Cu Cu Te Te Cu Cu Te Te Cu Cu Te Te Cu Cu Te W W W W W W W W W W W W W W W W W W W W W W W W W W W W W W W W W W W W W W W W", "substrate_atoms": 32, "positions_from_the_learned_potential_A": [[1.6, 15.92, 7.36], [1.6, 1.98, 9.02], [0.01, 15.93, 9.54], [3.19, 1.98, 11.19], [1.6, 0.03, 14.13], [1.6, 1.96, 15.78], [3.19, 15.93, 16.28], [3.19, 1.89, 18.1], [1.6, 3.97, 7.36], [1.6, 5.96, 9.02], [0.01, 3.98, 9.54], [3.19, 5.97, 11.19], [1.6, 4.08, 14.39], [1.62, 5.98, 16.12], [0.01, 3.95, 16.5], [3.18, 5.99, 18.46], [1.6, 7.96, 7.36], [1.6, 9.95, 9.02], [0.01, 7.96, 9.54], [3.19, 9.95, 11.19], [1.6, 7.9, 14.4], [1.6, 10.01, 15.8], [0.01, 8.02, 16.5], [3.19, 10.08, 18.11], [1.6, 11.94, 7.36], [1.6, 13.93, 9.02], [0.01, 11.94, 9.54], [3.19, 13.94, 11.19], [1.6, 11.93, 14.14], [1.59, 13.95, 15.67], [0.0, 11.98, 16.29], [3.19, 13.96, 17.98], [3.19, 9.2, 31.04], [1.59, 7.6, 29.68], [3.19, 9.2, 28.03], [1.59, 7.6, 26.5], [3.19, 9.2, 24.91], [1.59, 7.61, 23.4], [3.19, 9.17, 21.77], [1.59, 10.7, 20.3], [3.19, 6.01, 31.04], [1.59, 4.42, 29.68], [3.19, 6.01, 28.03], [1.59, 4.42, 26.5], [3.19, 6.01, 24.92], [1.59, 4.41, 23.4], [3.19, 6.01, 21.81], [1.59, 7.52, 20.31], [3.19, 2.82, 31.04], [1.59, 1.23, 29.68], [3.19, 2.82, 28.03], [1.59, 1.23, 26.5], [3.19, 2.82, 24.91], [1.59, 1.22, 23.37], [3.19, 2.84, 21.77], [1.59, 4.48, 20.32], [3.19, 15.57, 31.04], [1.59, 13.98, 29.68], [3.19, 15.57, 28.03], [1.59, 13.98, 26.5], [3.19, 15.57, 24.89], [1.59, 13.98, 23.35], [3.19, 15.58, 21.72], [1.59, 1.32, 20.3], [3.19, 12.38, 31.04], [1.59, 10.79, 29.68], [3.19, 12.39, 28.03], [1.59, 10.79, 26.5], [3.19, 12.39, 24.89], [1.59, 10.79, 23.37], [3.19, 12.37, 21.72], [1.59, 13.97, 20.25]], "relaxed_positions_A": [[1.6, 15.92, 7.36], [1.6, 1.98, 9.02], [0.01, 15.93, 9.54], [3.19, 1.98, 11.19], [1.59, 0.02, 14.21], [1.59, 1.95, 15.85], [3.19, 15.94, 16.38], [3.19, 1.95, 18.16], [1.6, 3.97, 7.36], [1.6, 5.96, 9.02], [0.01, 3.98, 9.54], [3.19, 5.97, 11.19], [1.59, 4.04, 14.42], [1.6, 5.98, 16.13], [-0.0, 3.99, 16.55], [3.19, 5.99, 18.5], [1.6, 7.96, 7.36], [1.6, 9.95, 9.02], [0.01, 7.96, 9.54], [3.19, 9.95, 11.19], [1.59, 7.92, 14.43], [1.59, 10.01, 15.86], [-0.0, 7.97, 16.55], [3.19, 10.01, 18.17], [1.6, 11.94, 7.36], [1.6, 13.93, 9.02], [0.01, 11.94, 9.54], [3.19, 13.94, 11.19], [1.59, 11.93, 14.21], [1.59, 13.95, 15.71], [-0.0, 11.96, 16.39], [3.19, 13.95, 18.04], [3.19, 9.19, 31.06], [1.59, 7.6, 29.69], [3.19, 9.19, 28.04], [1.59, 7.6, 26.51], [3.19, 9.19, 24.93], [1.59, 7.6, 23.4], [3.19, 9.17, 21.8], [1.59, 10.69, 20.34], [3.19, 6.0, 31.06], [1.59, 4.41, 29.69], [3.19, 6.0, 28.04], [1.59, 4.41, 26.51], [3.19, 6.0, 24.93], [1.59, 4.4, 23.4], [3.19, 6.0, 21.83], [1.59, 7.53, 20.32], [3.19, 2.81, 31.06], [1.59, 1.22, 29.69], [3.19, 2.81, 28.04], [1.59, 1.22, 26.51], [3.19, 2.81, 24.93], [1.59, 1.22, 23.39], [3.19, 2.84, 21.8], [1.59, 4.47, 20.32], [3.19, 15.56, 31.06], [1.59, 13.97, 29.69], [3.19, 15.56, 28.04], [1.59, 13.97, 26.51], [3.19, 15.56, 24.91], [1.59, 13.97, 23.37], [3.19, 15.57, 21.74], [1.59, 1.31, 20.33], [3.19, 12.38, 31.06], [1.59, 10.78, 29.69], [3.19, 12.38, 28.04], [1.59, 10.78, 26.51], [3.19, 12.38, 24.91], [1.59, 10.79, 23.39], [3.19, 12.36, 21.75], [1.59, 13.97, 20.29]], "largest_force_eV_per_A": 0.055}, "run_times": ["structure search with the learned potential PET-MAD and D3 (72 atoms): 125 s on 16 vCPUs (AMD EPYC).", "r²SCAN+rVV10 relaxation of a slab in our DFT code, 3 runs (32 to 72 atoms): 35 to 203 s each on 16 vCPUs (AMD EPYC).", "r²SCAN+rVV10 single point of a slab in our DFT code, 3 runs (32 to 72 atoms): 15 to 170 s each on 16 vCPUs (AMD EPYC, Intel Xeon)."]}